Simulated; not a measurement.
{"material": "amorphous Ta₀.₆Zr₀.₄O₂.₃ on 4H-SiC", "family": "amorphous insulators on GaN and silicon carbide", "design": {"channel": "4H-SiC", "host": "Ta", "guest": "Zr", "share": 0.4, "nitrogen": 0}, "what": "one cell of amorphous Ta₀.₆Zr₀.₄O₂.₃", "formula": "Ta18Zr12O69", "method": "Quenched from the melt with the learned potential PET-MAD, which also gave the vibrations, and relaxed with its cell in r²SCAN (our DFT code). The gap with vibrations is from one snapshot, so its difference from the gap at rest is noisy. A gap is at Γ. It passes over one filled level for every 20 anions, and up to as many empty ones that are spread over fewer than ten atoms. The optical permittivity is from r²SCAN in VASP.", "check_against_measurements": {"summary": "Barriers for holes were compared with 18 photoemission values from three groups, mostly of simple oxides on GaN. A change of insulator within one group's values was 0.63 eV off, against 1.03 eV for predicting no change, but among the metal oxides alone it was hardly better than predicting no change. Barriers for electrons failed the same check (1.6 eV off, no better than no change), and oxynitrides, the interface's own dipole and the other properties are unchecked.", "properties": {"barrier for holes": {"bar": "missed, with an error in a change of 0.63 eV, where 0.5 was allowed and predicting no change gives 1.03", "least_change_taken_as_resolved": "0.65 eV"}}, "failed": {"barrier for electrons": "an error in a change of 1.63 eV, against a bar of 0.50 and 1.60 for predicting no change"}}, "known_limit": "Against 12 measured cases on GaN and SiC, ten of this method's conduction edges were within about 0.8 eV, as often high as low. MgO's was about 3 eV too low, and that of an oxide of Al and Ti 1.5 eV too high. So a change in the barrier for electrons between insulators was no better than predicting none.", "caveats": ["By our own rule, a cell is partly crystallised if its cations' strongest Bragg peak is over half a perfect crystal's. Glassy ones have 0.15 to 0.4 of it, and some lie between.", "The hybrid's gaps of these glasses can miss those of real films by about 2 eV either way. Silica's is 9.9 eV against a measured 8.9 (Afanas'ev and Stesmans, 2000), and MgO's barriers on GaN are 2.3 eV for holes and 0.1 for electrons, against a measured 1.2 and 2.8 (Supardan and colleagues, 2019)."], "quench_ps": 13.8, "partly_crystallised": false, "density_g_cm3": 6.533, "optical_permittivity_zz": 4.182, "gap_ev": {"r2scan": 3.938, "hse06": 5.027, "dielectric_dependent_pbe0": 5.692, "dielectric_dependent_pbe0_with_vibrations": 5.374}, "cations": {"Ta": {"anions_around": 5.778, "median_bond_angstrom": 1.962}, "Zr": {"anions_around": 6.25, "median_bond_angstrom": 2.127}}, "largest_force_left_ev_angstrom": 0.326, "structure_from_learned_potential": {"lattice_angstrom": [[11.28, 0.0, 0.0], [0.0, 11.28, 0.0], [0.0, 0.0, 11.28]], "sites_fractional": [["O", 0.0306, 0.4828, 0.9853], ["Ta", 0.4687, 0.5135, 0.6829], ["Ta", 0.0167, 0.8698, 0.4062], ["Ta", 0.4094, 0.685, 0.1537], ["O", 0.9683, 0.989, 0.7712], ["O", 0.8957, 0.1367, 0.9185], ["O", 0.39, 0.3644, 0.0714], ["Ta", 0.0117, 0.5915, 0.2807], ["Ta", 0.766, 0.8998, 0.6019], ["O", 0.3604, 0.4676, 0.8728], ["O", 0.1826, 0.8935, 0.4198], ["O", 0.6809, 0.4136, 0.3246], ["Ta", 0.6072, 0.9321, 0.143], ["Zr", 0.7507, 0.1866, 0.016], ["O", 0.8398, 0.6278, 0.2186], ["O", 0.613, 0.0671, 0.054], ["O", 0.7862, 0.8445, 0.7558], ["O", 0.4628, 0.9932, 0.2556], ["Zr", 0.8589, 0.1805, 0.751], ["O", 0.516, 0.5749, 0.0567], ["Zr", 0.7772, 0.4569, 0.1706], ["Ta", 0.9575, 0.8161, 0.7969], ["O", 0.0311, 0.2469, 0.726], ["O", 0.6278, 0.1713, 0.4242], ["O", 0.6146, 0.9221, 0.5275], ["O", 0.9227, 0.711, 0.9285], ["O", 0.642, 0.3492, 0.0557], ["O", 0.2549, 0.1495, 0.3197], ["O", 0.9401, 0.8716, 0.2535], ["Ta", 0.8876, 0.6068, 0.5774], ["O", 0.296, 0.2067, 0.7349], ["O", 0.1606, 0.5463, 0.3488], ["Zr", 0.042, 0.3165, 0.0938], ["O", 0.7757, 0.5405, 0.0065], ["O", 0.4945, 0.8144, 0.0904], ["O", 0.0195, 0.7388, 0.6678], ["O", 0.5778, 0.5431, 0.5629], ["Ta", 0.987, 0.0425, 0.1831], ["O", 0.8573, 0.3649, 0.8355], ["O", 0.8097, 0.4815, 0.5094], ["O", 0.0101, 0.2111, 0.2429], ["O", 0.2129, 0.6816, 0.5554], ["Zr", 0.3196, 0.2126, 0.938], ["O", 0.1737, 0.1282, 0.5578], ["O", 0.1685, 0.6127, 0.8425], ["O", 0.8564, 0.5882, 0.741], ["Ta", 0.2194, 0.5066, 0.9506], ["O", 0.9234, 0.913, 0.5314], ["O", 0.1159, 0.8453, 0.8542], ["Ta", 0.2877, 0.9613, 0.298], ["O", 0.5013, 0.0945, 0.6724], ["O", 0.9165, 0.247, 0.4737], ["Zr", 0.2253, 0.7409, 0.7202], ["O", 0.3694, 0.5007, 0.5081], ["O", 0.7831, 0.7355, 0.5434], ["O", 0.2933, 0.9001, 0.6901], ["O", 0.6719, 0.9524, 0.2987], ["O", 0.3927, 0.0141, 0.4594], ["O", 0.4706, 0.3425, 0.648], ["Ta", 0.5607, 0.0242, 0.4065], ["O", 0.0329, 0.5215, 0.5628], ["O", 0.0094, 0.0382, 0.3623], ["O", 0.4351, 0.3436, 0.3215], ["O", 0.1649, 0.3399, 0.486], ["O", 0.7333, 0.8397, 0.0891], ["Zr", 0.0792, 0.2028, 0.4051], ["Zr", 0.7591, 0.3107, 0.472], ["Zr", 0.3268, 0.0506, 0.6257], ["O", 0.0571, 0.6825, 0.1579], ["O", 0.7837, 0.0626, 0.6376], ["Ta", 0.5169, 0.4314, 0.975], ["O", 0.479, 0.6144, 0.288], ["O", 0.3858, 0.6538, 0.7193], ["Ta", 0.3266, 0.2715, 0.2167], ["O", 0.9779, 0.6972, 0.4157], ["Ta", 0.5669, 0.2319, 0.7293], ["O", 0.1875, 0.357, 0.1968], ["Ta", 0.1727, 0.2834, 0.6548], ["O", 0.486, 0.2623, 0.8801], ["O", 0.7102, 0.2841, 0.6408], ["Ta", 0.1968, 0.523, 0.5138], ["O", 0.3248, 0.8006, 0.2458], ["O", 0.8321, 0.0841, 0.1487], ["O", 0.1662, 0.975, 0.1933], ["O", 0.1805, 0.3295, 0.9526], ["O", 0.982, 0.9255, 0.0415], ["O", 0.0709, 0.1401, 0.0571], ["Zr", 0.5128, 0.4848, 0.3989], ["O", 0.2811, 0.6058, 0.074], ["O", 0.9563, 0.4385, 0.236], ["O", 0.2218, 0.4413, 0.6767], ["Zr", 0.0726, 0.023, 0.9146], ["Zr", 0.8941, 0.7666, 0.0994], ["Ta", 0.8877, 0.5119, 0.8906], ["O", 0.3474, 0.1499, 0.1032], ["O", 0.6932, 0.1838, 0.8412], ["O", 0.5736, 0.4812, 0.8157], ["O", 0.8583, 0.318, 0.0867], ["O", 0.2404, 0.0633, 0.8958]]}, "structure_after_r2scan": {"lattice_angstrom": [[10.959, -0.315, -0.356], [-0.315, 11.023, -0.001], [-0.356, -0.001, 11.501]], "sites_fractional": [["O", 0.9706, 0.4468, 0.9338], ["Ta", 0.4983, 0.5529, 0.71], ["Ta", 0.0037, 0.8772, 0.3911], ["Ta", 0.4378, 0.6546, 0.1727], ["O", 0.963, 0.9992, 0.8002], ["O", 0.8926, 0.2039, 0.9213], ["O", 0.3924, 0.3845, 0.038], ["Ta", 0.0118, 0.5811, 0.291], ["Ta", 0.7667, 0.8761, 0.5958], ["O", 0.4006, 0.4839, 0.8625], ["O", 0.1757, 0.8931, 0.4208], ["O", 0.6666, 0.4126, 0.3537], ["Ta", 0.6044, 0.9314, 0.1491], ["Zr", 0.7232, 0.2043, 0.006], ["O", 0.8321, 0.6154, 0.2482], ["O", 0.5953, 0.0688, 0.061], ["O", 0.7845, 0.8336, 0.7513], ["O", 0.4582, 0.9782, 0.2619], ["Zr", 0.8608, 0.1439, 0.7538], ["O", 0.5447, 0.5753, 0.0741], ["Zr", 0.7696, 0.4396, 0.1975], ["Ta", 0.9565, 0.8334, 0.8337], ["O", 0.9987, 0.2595, 0.7037], ["O", 0.6104, 0.1727, 0.4385], ["O", 0.6067, 0.8932, 0.5232], ["O", 0.8821, 0.6931, 0.9199], ["O", 0.6255, 0.3423, 0.0942], ["O", 0.2396, 0.2822, 0.3267], ["O", 0.9296, 0.8631, 0.2347], ["Ta", 0.9105, 0.6031, 0.5931], ["O", 0.2658, 0.1756, 0.7407], ["O", 0.1674, 0.5345, 0.3521], ["Zr", 0.0224, 0.2869, 0.0261], ["O", 0.7722, 0.5504, 0.046], ["O", 0.474, 0.8112, 0.1079], ["O", 0.0021, 0.7563, 0.6953], ["O", 0.5895, 0.5907, 0.5806], ["Ta", 0.9806, 0.028, 0.1513], ["O", 0.7083, 0.3729, 0.8925], ["O", 0.8522, 0.4682, 0.5094], ["O", 0.033, 0.2056, 0.1889], ["O", 0.2498, 0.6818, 0.5432], ["Zr", 0.3306, 0.2099, 0.9402], ["O", 0.1671, 0.1468, 0.5325], ["O", 0.1816, 0.5914, 0.8426], ["O", 0.8422, 0.5481, 0.73], ["Ta", 0.2529, 0.4917, 0.9478], ["O", 0.9171, 0.9206, 0.5116], ["O", 0.1339, 0.8233, 0.8729], ["Ta", 0.3015, 0.9017, 0.3098], ["O", 0.4844, 0.1136, 0.657], ["O", 0.8873, 0.2181, 0.4257], ["Zr", 0.2056, 0.7215, 0.708], ["O", 0.3871, 0.4911, 0.4885], ["O", 0.7986, 0.7187, 0.5341], ["O", 0.2544, 0.8987, 0.6809], ["O", 0.6777, 0.9675, 0.3037], ["O", 0.3875, 0.9957, 0.454], ["O", 0.5081, 0.3779, 0.6868], ["Ta", 0.5622, 0.0138, 0.4128], ["O", 0.0769, 0.5649, 0.6126], ["O", 0.0255, 0.0446, 0.3259], ["O", 0.4144, 0.4816, 0.256], ["O", 0.104, 0.3596, 0.4995], ["O", 0.7183, 0.8311, 0.0934], ["Zr", 0.0585, 0.2308, 0.369], ["Zr", 0.7584, 0.3023, 0.4832], ["Zr", 0.3057, 0.0461, 0.6118], ["O", 0.0367, 0.6535, 0.1508], ["O", 0.7822, 0.0465, 0.6197], ["Ta", 0.5523, 0.4448, 0.9689], ["O", 0.5562, 0.6722, 0.3083], ["O", 0.3906, 0.6737, 0.7271], ["Ta", 0.3019, 0.3476, 0.1942], ["O", 0.9979, 0.7007, 0.4155], ["Ta", 0.5792, 0.2328, 0.7373], ["O", 0.1691, 0.4139, 0.1084], ["Ta", 0.1545, 0.2771, 0.6494], ["O", 0.5034, 0.2593, 0.8904], ["O", 0.7277, 0.2731, 0.6559], ["Ta", 0.2221, 0.5171, 0.5128], ["O", 0.3289, 0.7447, 0.2853], ["O", 0.8286, 0.0719, 0.1131], ["O", 0.196, 0.9352, 0.1804], ["O", 0.1823, 0.3211, 0.9102], ["O", 0.9766, 0.8853, 0.0244], ["O", 0.084, 0.0919, 0.0208], ["Zr", 0.5441, 0.5337, 0.4119], ["O", 0.3007, 0.6113, 0.0667], ["O", 0.9445, 0.4188, 0.2847], ["O", 0.2561, 0.4208, 0.662], ["Zr", 0.1811, 0.9431, 0.9996], ["Zr", 0.8643, 0.7279, 0.0997], ["Ta", 0.8283, 0.5148, 0.8905], ["O", 0.3131, 0.1967, 0.1189], ["O", 0.6888, 0.1327, 0.8348], ["O", 0.6144, 0.564, 0.8408], ["O", 0.8516, 0.3188, 0.0996], ["O", 0.3189, 0.0306, 0.9393]]}, "run_times": ["r²SCAN and HSE06 on the channel's crystal in our DFT code (8 atoms): 8 s on 16 vCPUs (Intel Xeon).", "melt, quench and vibrations of the glass with PET-MAD, 6 runs (99 atoms): 1,758 to 2,033 s each on 4 vCPUs (AMD EPYC).", "r²SCAN relaxation of the glass in our DFT code, 6 runs (99 atoms): 160 to 727 s each on 16 vCPUs (AMD EPYC, Intel Xeon).", "levels of the glass in our DFT code, once with HSE06 and twice with dielectric-dependent PBE0, 6 runs (99 atoms): 276 to 419 s each on 16 vCPUs (AMD EPYC, Intel Xeon).", "melt and quench of the insulator on the channel with PET-MAD, 10 runs (279 atoms): 811 to 1,523 s each on 16 vCPUs (AMD EPYC).", "r²SCAN relaxation of the stack in our DFT code, 10 runs (375 atoms): 249 to 514 s each on 16 vCPUs (Intel Xeon)."]}